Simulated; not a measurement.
{"material": "amorphous Ta₉₁Hf₉ oxide", "family": "amorphous high-κ oxides", "design": {"base": "Ta", "second": "Hf", "second_percent": 9, "third": null, "third_percent": 0, "fourth": null, "fourth_percent": 0, "nitrogen": 0}, "nominal_atomic_percent": {"Hf": 2.6, "O": 71.06, "Ta": 26.34}, "method": "One cell of this glass, which learned potentials quenched from the melt and DFT then relaxed. One cell's values scatter about the glass's. Springs kept the hot anions from pairing. So fast a quench leaves more disorder than a real glass has, and the composition may really crystallise or unmix. VASP then calculated the cells in r²SCAN+rVV10 at one k-point, without spin. A cell counts as relaxed if no force is over 0.15 eV/Å. A learned potential proposes how the ions follow a strain or a field, and directions in which it slides are pinned. That can leave one cell's modulus a fifth too high. The moduli are Voigt's averages, an upper bound. Neighbours are counted within 1.32 times the cation's usual distance to its three nearest anions, and their means are over the cations. The mean bond length averages each kind of bond's median. The formation energy is from the elements' crystals and molecules, whose runs had their own cutoff and k-meshes, with no correction. The electrons' responses are plain r²SCAN's. The spectrum is of independent electrons on a finer mesh, with the empty bands raised by HSE06's shift. Tauc's line is fitted where α is 30,000 to 200,000 per cm, and no gap is given where it ends well below the cells' lowest transitions. The index is at 633 nm, from ε∞ in a finite field, with that spectrum's dispersion.", "check_against_measurements": {"summary": "Against measurements on dense films and bulk glasses of oxides and oxynitrides, this method's mean error, and its root-mean-square error in a change, were: density 1% low and 5% (45 cases); Young's modulus 18% low and 21% (29 cases); index 1% high and 3% (34 cases); dielectric constant κ 3% low and 37% (76 cases); Tauc gap 13% low and 23% (31 cases, and 1 with no value). Over amorphous materials of all sorts, they were 1% high and 2% for 50 bond lengths, and 1% high and 13% for 53 coordination numbers. No formation energy or thermal conductivity was compared.", "properties": {"density": {"bar": "met", "least_change_taken_as_resolved": "12%"}, "Young's modulus": {"bar": "missed, with an error in a change of 21% (23% among films), against a bar of 11% and 64% for predicting no change", "least_change_taken_as_resolved": "26%"}, "refractive index": {"bar": "missed, with an error in a change of 4.1% among films, against a bar of 3.5% and 19% for predicting no change", "least_change_taken_as_resolved": "7%"}, "dielectric constant κ": {"bar": "missed, with an error in a change of 37% (45% among films), against a bar of 15% and 90% for predicting no change", "least_change_taken_as_resolved": "57%"}, "Tauc gap": {"bar": "missed, with an error in a change of 23%, against a bar of 9% and 39% for predicting no change", "least_change_taken_as_resolved": "26%"}, "mean bond length": {"bar": "missed, with an error in a change of 2.7% among films, against a bar of 2% and 22% for predicting no change", "least_change_taken_as_resolved": "4%"}, "mean coordination number": {"bar": "missed, with an error in a change of 13% (15% among films), against a bar of 10% and 69% for predicting no change", "least_change_taken_as_resolved": "17%"}}}, "atoms_in_the_cell": {"Hf": 3, "O": 71, "Ta": 26}, "density_g_per_cm3": 7.842, "mean_coordination": 5.621, "mean_bond_length_angstrom": 1.98, "formation_energy_ev_per_atom": -3.069, "static_dielectric_constant": 19.875, "refractive_index": 2.124, "tauc_gap_ev": 4.592, "electronic_dielectric_constant": 4.326, "hse06_gap_between_levels_at_gamma_ev": 4.5, "failures": ["It gave no elastic constants. They came out unstable, which this method's noise can cause."], "structure_from_the_learned_potential": {"cubic_cell_side_angstrom": 11.178, "positions_angstrom": {"Hf": [[9.593, 6.44, 2.329], [5.821, 2.053, 6.909], [1.431, 10.266, 3.245]], "O": [[0.73, 4.892, 4.479], [10.859, 9.366, 7.885], [8.76, 0.687, 3.697], [1.951, 8.464, 7.925], [6.485, 2.129, 0.727], [3.94, 3.266, 4.573], [0.241, 10.705, 5.029], [8.676, 3.03, 0.074], [3.134, 5.019, 6.376], [3.639, 7.342, 6.288], [6.192, 4.611, 10.973], [6.43, 0.008, 7.523], [0.849, 4.849, 7.33], [2.169, 10.718, 6.703], [3.877, 4.821, 9.644], [7.749, 2.285, 6.428], [8.762, 6.568, 4.144], [4.613, 9.569, 5.068], [1.766, 0.213, 9.45], [1.707, 2.357, 6.022], [4.648, 7.293, 11.064], [10.885, 4.892, 1.739], [9.658, 3.686, 7.988], [2.814, 6.377, 3.803], [0.832, 7.208, 6.107], [7.777, 8.783, 6.67], [10.744, 2.325, 2.248], [5.504, 4.011, 6.638], [7.99, 9.182, 3.699], [1.388, 3.18, 0.117], [9.546, 7.786, 0.929], [4.044, 1.649, 10.606], [2.752, 8.871, 2.516], [8.676, 0.998, 8.752], [10.072, 7.237, 9.516], [10.076, 8.646, 5.445], [11.177, 1.24, 7.645], [8.267, 3.497, 2.972], [2.064, 8.918, 4.788], [4.224, 1.444, 2.081], [10.205, 2.598, 5.345], [6.403, 2.552, 8.95], [3.723, 3.958, 0.953], [9.108, 11.159, 6.283], [7.198, 8.708, 0.715], [5.253, 6.59, 4.634], [1.939, 8.689, 10.669], [10.587, 9.989, 2.836], [1.135, 6.484, 9.028], [10.784, 9.683, 10.521], [4.218, 10.004, 0.46], [2.274, 2.792, 8.767], [3.877, 1.21, 7.183], [6.545, 0.159, 10.483], [7.09, 6.192, 6.371], [2.721, 0.402, 4.055], [1.49, 11.087, 1.358], [8.084, 5.558, 1.344], [0.225, 7.117, 2.979], [2.355, 6.561, 1.217], [7.258, 6.764, 9.911], [8.265, 9.449, 9.371], [6.181, 10.935, 2.137], [2.22, 3.791, 2.987], [5.752, 4.087, 2.593], [5.163, 6.509, 8.179], [10.585, 4.603, 10.236], [9.651, 6.319, 7.138], [5.097, 8.173, 2.678], [10.664, 1.457, 10.902], [5.378, 1.07, 5.167]], "Ta": [[5.205, 5.822, 6.386], [5.405, 6.002, 9.984], [1.389, 5.716, 2.714], [4.082, 3.187, 2.66], [7.492, 1.756, 10.137], [7.149, 3.945, 1.324], [3.857, 7.889, 4.313], [8.018, 10.364, 7.673], [8.485, 7.998, 10.533], [10.617, 5.304, 8.455], [9.522, 2.355, 3.614], [3.117, 3.282, 10.451], [6.626, 9.197, 2.383], [10.718, 3.328, 0.445], [3.206, 8.243, 0.765], [0.509, 8.385, 9.309], [9.487, 2.046, 7.063], [0.638, 0.018, 10.903], [5.092, 0.481, 0.594], [2.187, 3.877, 5.117], [1.877, 1.282, 7.711], [8.591, 7.189, 5.9], [3.866, 0.061, 5.479], [2.067, 6.518, 7.222], [0.812, 9.243, 6.267], [9.57, 10.195, 4.359]]}}, "structure_relaxed_by_dft": {"cubic_cell_side_angstrom": 11.052, "positions_angstrom": {"Hf": [[9.404, 6.303, 2.32], [5.877, 2.047, 6.933], [1.365, 10.24, 3.225]], "O": [[0.576, 4.941, 4.463], [10.624, 9.203, 7.803], [8.537, 0.732, 3.676], [1.932, 8.488, 7.903], [6.73, 2.125, 0.828], [3.818, 3.332, 4.535], [0.212, 10.607, 5.001], [8.629, 3.389, 0.022], [3.184, 5.082, 6.247], [3.664, 7.448, 6.115], [5.91, 4.454, 10.84], [6.387, 11.018, 7.5], [1.02, 4.812, 7.179], [2.266, 10.574, 6.565], [3.693, 4.669, 9.526], [7.75, 2.281, 6.255], [8.579, 6.396, 4.135], [4.704, 9.538, 4.67], [1.761, 0.24, 9.369], [1.712, 2.335, 5.988], [4.586, 7.194, 10.876], [10.716, 4.807, 1.664], [9.729, 3.534, 7.98], [2.778, 6.233, 3.748], [0.952, 7.146, 6.107], [7.729, 8.661, 6.592], [10.502, 2.269, 2.283], [5.487, 3.98, 6.628], [7.853, 9.005, 3.704], [1.215, 2.356, 0.078], [9.48, 7.727, 0.969], [4.225, 1.731, 10.387], [2.673, 8.846, 2.494], [8.73, 0.828, 8.581], [9.988, 7.03, 9.526], [10.004, 8.498, 5.348], [0.064, 1.044, 7.461], [8.208, 3.783, 2.916], [2.024, 8.849, 4.703], [4.249, 1.509, 1.995], [10.186, 2.562, 5.259], [6.73, 2.498, 8.906], [3.209, 3.941, 0.989], [8.987, 10.986, 6.195], [7.062, 8.527, 0.783], [5.246, 6.542, 4.498], [1.953, 8.583, 10.547], [10.409, 9.962, 2.797], [1.208, 6.437, 8.957], [10.723, 9.717, 10.412], [4.231, 9.97, 0.42], [2.086, 2.781, 8.682], [3.92, 1.214, 7.145], [6.711, 0.183, 10.455], [7.018, 6.188, 6.473], [2.738, 0.493, 3.982], [1.413, 10.981, 1.32], [7.856, 5.755, 1.086], [0.143, 7.024, 2.929], [2.297, 6.536, 1.216], [7.061, 6.523, 9.62], [8.153, 9.127, 9.358], [6.14, 10.804, 2.162], [1.974, 3.671, 3.071], [5.518, 4.164, 2.482], [4.684, 6.449, 8.033], [10.98, 4.396, 10.116], [9.651, 6.155, 7.067], [4.886, 7.959, 2.434], [9.954, 1.37, 10.811], [5.388, 1.168, 5.118]], "Ta": [[5.181, 5.797, 6.243], [5.233, 5.885, 9.783], [1.323, 5.634, 2.661], [3.887, 3.198, 2.652], [7.809, 1.718, 10.141], [6.98, 4.041, 1.285], [3.75, 7.829, 4.175], [7.973, 10.175, 7.695], [8.292, 7.669, 10.526], [10.683, 5.186, 8.375], [9.27, 2.421, 3.635], [2.992, 3.121, 10.335], [6.447, 9.032, 2.431], [10.548, 3.222, 0.468], [3.208, 8.173, 0.776], [0.449, 8.332, 9.284], [9.469, 1.933, 6.968], [0.56, 0.287, 10.792], [5.19, 0.501, 0.579], [2.034, 3.936, 5.149], [1.943, 1.224, 7.612], [8.579, 7.08, 5.869], [3.917, 0.082, 5.353], [2.245, 6.532, 7.244], [0.806, 9.133, 6.233], [9.386, 10.109, 4.331]]}}, "run_times": ["melt and quench on the learned potential PET-MAD-S 1.6 (with VASP's single points, to correct its pressure), 6 runs (97 to 100 atoms): 2,884 to 7,068 s each on 4 vCPUs (AMD EPYC, Intel Xeon).", "r²SCAN+rVV10 relaxation in VASP, 6 runs (97 to 100 atoms): 378 to 1,340 s each on 16 vCPUs (AMD EPYC).", "r²SCAN response to a field in VASP, 4 runs (97 to 100 atoms): 1,518 to 2,624 s each on 16 vCPUs (AMD EPYC).", "r²SCAN response to a field in VASP (again, by damped steps, as the Born charges had missed their sum rule) (100 atoms): 3,429 s on 16 vCPUs (AMD EPYC).", "r²SCAN+rVV10 force constants in VASP, 4 runs (97 to 100 atoms): 448 to 816 s each on 16 vCPUs (AMD EPYC).", "r²SCAN+rVV10 elastic constants in VASP, with no result: 831 s on 16 vCPUs (Intel Xeon).", "HSE06 levels in VASP, 4 runs (97 to 100 atoms): 226 to 358 s each on 16 vCPUs (AMD EPYC).", "r²SCAN optical spectrum in VASP, 4 runs (97 to 100 atoms): 769 to 919 s each on 16 vCPUs (AMD EPYC).", "r²SCAN+rVV10 elastic constants in VASP, 5 runs (97 to 100 atoms): 601 to 1,476 s each on 16 vCPUs (AMD EPYC)."]}